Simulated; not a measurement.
{"material": "AgMg(110) on LaGaO₃(120) (orthorhombic perovskite structure)", "family": "metal films on ceramics with which they would react", "design": {"metal": "AgMg(110)", "substrate": "LaGaO3(120)"}, "interface": "AgMg(110) on LaGaO₃(120) (orthorhombic perovskite structure)", "metal_structure": "caesium chloride", "model": "A clean film on a clean face, at 0 K. It is strained to a common cell with at least six of its atoms to a layer, and never to a smaller one or a multiple of that, even where the two lattices match, so it usually meets the face at many different sites. The work of adhesion is the work to part them, or twice the metal's surface energy if that is less. The contact angle follows from it by the Young–Dupré equation.", "method": "r²SCAN+rVV10 with PAW at 450 eV, in the DFT code. The learned potential PET-MAD searched for the face's reconstruction and the film's placing, and DFT relaxed the lowest that it found, with the ceramic's lower half held and the film's outer layers rigid. There is no dipole correction. Each material's crystal and surface energy, and an insulator's band edges, were calculated once beforehand, and aren't among this design's timed runs.", "check_against_measurements": {"summary": "This method failed its check. On 45 pairs that would react, changes in the work of adhesion were 1.3 J/m² from those of liquid drops, mostly read at second hand, where 0.45 was allowed and predicting none gives 0.94. Under half of the large changes had the right sign. The drops' works were divided by 0.78, for temperature. A real drop lies on the products of its reaction, while this film lies on the unreacted crystal. The angle was not scored, and the height and any barrier are unchecked.", "properties": {}}, "warnings": ["The film is perfectly ordered, and none of its elements is let gather at a face. Its contact angle is only formal."], "caution": "Some of these results are doubtful; see the notes after them.", "work_of_adhesion_J_per_m2": 1.29, "work_to_part_J_per_m2": 1.29, "work_to_part_before_sides_relax_J_per_m2": 2.63, "work_to_part_by_PET_MAD_J_per_m2": 1.06, "given_back_as_sides_relax_J_per_m2": {"film": 0.33, "ceramic": 1.02}, "contact_angle_degrees": 80, "metal_surface_energy_J_per_m2": 1.09, "ceramic_surface_energy_mean_of_both_faces_J_per_m2": 1.56, "first_layer_above_highest_ceramic_atom_angstrom": 1.29, "first_layer_to_nearest_ceramic_atom": {"Ag–O": {"least_angstrom": 2.38, "mean_angstrom": 3.2, "film_atoms": 10, "film_atoms_near_the_least": 1, "near_means_within_angstrom": 0.35}, "Ag–La": {"least_angstrom": 3.1, "mean_angstrom": 3.57, "film_atoms": 10, "film_atoms_near_the_least": 4, "near_means_within_angstrom": 0.35}, "Ag–Ga": {"least_angstrom": 2.66, "mean_angstrom": 3.25, "film_atoms": 10, "film_atoms_near_the_least": 5, "near_means_within_angstrom": 0.35}, "Mg–O": {"least_angstrom": 1.94, "mean_angstrom": 2.16, "film_atoms": 10, "film_atoms_near_the_least": 9, "near_means_within_angstrom": 0.35}, "Mg–La": {"least_angstrom": 3.18, "mean_angstrom": 3.65, "film_atoms": 10, "film_atoms_near_the_least": 4, "near_means_within_angstrom": 0.35}, "Mg–Ga": {"least_angstrom": 2.75, "mean_angstrom": 3.22, "film_atoms": 10, "film_atoms_near_the_least": 4, "near_means_within_angstrom": 0.35}}, "in_the_top_angstrom_of_a_cell_of_the_bare_face": "2 O and 1 La", "area_angstrom2": 147.9, "film_principal_strains": [0.0225, -0.0536], "angle_as_laid_between_film_shortest_in_plane_bond_and_face_shortest_repeat_degrees": 0.0, "k_mesh": [5, 1, 1], "electron_barrier_with_HSE06_edges_eV": 2.0, "ceramic_HSE06_gap_on_its_mesh_eV": 5.53, "barrier_range_over_the_middle_atoms_eV": 0.91, "barrier_definition": "The bulk's HSE06 conduction edge, lined up on the electrostatic potential at the slab's middle atoms, less the slab's r²SCAN+rVV10 Fermi level. The range is the span of those atoms' line-ups. That span is between single sites of a thin, relaxed slab, and isn't the mean's error. In 173 test designs the innermost atoms alone moved the mean by at most about 0.25 eV.", "bulk_HSE06_and_r2SCAN_edges_seconds_on_16_CPUs": 175, "crystals": ["LaGaO₃ is indexed in Pnma, with a = 5.481 Å, b = 7.755 Å, c = 5.508 Å, as DFT relaxed it. It started from the Crystallography Open Database's entry 1526869, which PET-MAD relaxed first.", "AgMg is indexed in Pm-3m, with a = 3.288 Å, as DFT relaxed it. It started from the Crystallography Open Database's entry 1509456, which PET-MAD relaxed first."], "structure_relaxed_by_PET_MAD": {"cell_angstrom": [[0.0, 5.508, 0.0], [-26.856, 0.0, 0.0], [0.0, 0.0, 29.467]], "elements": ["O", "O", "O", "O", "La", "La", "O", "O", "Ga", "Ga", "Ga", "Ga", "O", "O", "La", "La", "O", "O", "O", "O", "O", "O", "O", "O", "La", "La", "O", "O", "Ga", "Ga", "Ga", "Ga", "O", "O", "La", "La", "O", "O", "O", "O", "O", "O", "O", "O", "La", "La", "O", "O", "Ga", "Ga", "Ga", "Ga", "O", "O", "La", "La", "O", "O", "O", "O", "O", "O", "O", "O", "La", "La", "O", "O", "Ga", "Ga", "Ga", "Ga", "O", "O", "La", "La", "O", "O", "O", "O", "O", "O", "O", "O", "La", "La", "O", "O", "Ga", "Ga", "Ga", "Ga", "O", "O", "La", "La", "O", "O", "O", "O", "O", "O", "O", "O", "La", "La", "O", "O", "Ga", "Ga", "Ga", "Ga", "O", "O", "La", "La", "O", "O", "O", "O", "Mg", "Mg", "Mg", "Mg", "Mg", "Mg", "Mg", "Mg", "Mg", "Mg", "Ag", "Ag", "Ag", "Ag", "Ag", "Ag", "Ag", "Ag", "Ag", "Ag", "Mg", "Mg", "Mg", "Mg", "Mg", "Mg", "Mg", "Mg", "Mg", "Mg", "Ag", "Ag", "Ag", "Ag", "Ag", "Ag", "Ag", "Ag", "Ag", "Ag", "Mg", "Mg", "Mg", "Mg", "Mg", "Mg", "Mg", "Mg", "Mg", "Mg", "Ag", "Ag", "Ag", "Ag", "Ag", "Ag", "Ag", "Ag", "Ag", "Ag", "Mg", "Mg", "Mg", "Mg", "Mg", "Mg", "Mg", "Mg", "Mg", "Mg", "Ag", "Ag", "Ag", "Ag", "Ag", "Ag", "Ag", "Ag", "Ag", "Ag"], "positions_angstrom": [[-12.5, 0.548, 5.5], [-25.928, 0.548, 5.5], [-5.732, 4.667, 5.714], [-19.16, 4.667, 5.714], [-1.047, 5.444, 6.384], [-14.475, 5.444, 6.384], [-7.574, 2.326, 6.558], [-21.003, 2.326, 6.558], [-11.152, 5.506, 6.522], [-24.58, 5.506, 6.522], [-4.421, 0.019, 6.577], [-17.849, 0.019, 6.577], [-0.87, 3.146, 6.55], [-14.298, 3.146, 6.55], [-7.69, 0.042, 6.486], [-21.118, 0.042, 6.486], [-3.196, 1.364, 6.61], [-16.624, 1.364, 6.61], [-9.814, 4.277, 6.776], [-23.242, 4.277, 6.776], [-10.318, 1.453, 7.332], [-23.746, 1.453, 7.332], [-3.433, 4.195, 7.437], [-16.861, 4.195, 7.437], [-12.398, 2.671, 7.899], [-25.826, 2.671, 7.899], [-5.589, 0.497, 8.012], [-19.017, 0.497, 8.012], [-2.248, 2.703, 7.809], [-15.676, 2.703, 7.809], [-8.956, 2.759, 7.796], [-22.384, 2.759, 7.796], [-12.283, 5.054, 8.016], [-25.711, 5.054, 8.016], [-5.59, 2.873, 7.903], [-19.018, 2.873, 7.903], [-1.051, 1.226, 8.467], [-14.479, 1.226, 8.467], [-7.623, 4.105, 8.588], [-21.051, 4.105, 8.588], [-8.114, 1.268, 8.983], [-21.542, 1.268, 8.983], [-1.228, 4.042, 9.093], [-14.656, 4.042, 9.093], [-10.095, 0.018, 9.54], [-23.523, 0.018, 9.54], [-3.394, 2.343, 9.405], [-16.822, 2.343, 9.405], [-6.724, 0.02, 9.611], [-20.152, 0.02, 9.611], [-0.018, 5.489, 9.59], [-13.446, 5.489, 9.59], [-10.064, 3.145, 9.445], [-23.492, 3.145, 9.445], [-3.258, 5.47, 9.649], [-16.686, 5.47, 9.649], [-12.252, 1.498, 10.022], [-25.68, 1.498, 10.022], [-5.337, 4.251, 10.165], [-18.765, 4.251, 10.165], [-5.821, 1.475, 10.557], [-19.286, 1.503, 10.6], [-12.449, 4.188, 10.665], [-25.9, 4.173, 10.668], [-7.926, 2.751, 10.997], [-21.317, 2.746, 11.08], [-1.07, 0.331, 11.262], [-14.538, 0.312, 11.184], [-11.199, 2.803, 11.071], [-24.607, 2.787, 11.035], [-4.44, 2.727, 11.012], [-17.883, 2.733, 11.019], [-7.806, 5.164, 11.184], [-21.271, 5.177, 11.162], [-1.035, 2.76, 11.115], [-14.521, 2.752, 11.136], [-9.862, 1.514, 11.722], [-23.354, 1.461, 11.737], [-3.17, 4.06, 11.717], [-16.571, 3.989, 11.692], [-3.46, 1.328, 12.022], [-16.971, 1.289, 11.996], [-10.266, 4.281, 12.084], [-23.726, 4.197, 12.067], [-5.56, -0.032, 12.538], [-18.999, 0.013, 12.703], [-12.262, 2.389, 12.844], [-25.816, 2.284, 12.861], [-2.228, -0.033, 12.823], [-15.675, -0.028, 12.838], [-8.92, 5.558, 12.808], [-22.306, 5.494, 12.805], [-5.445, 3.032, 12.747], [-18.918, 3.092, 12.934], [-12.447, 5.492, 12.776], [-25.739, 5.418, 12.858], [-7.42, 1.245, 13.322], [-20.947, 1.278, 13.402], [-1.155, 3.901, 13.369], [-14.479, 4.04, 13.345], [-1.349, 1.175, 14.024], [-14.695, 1.419, 13.612], [-8.068, 3.939, 13.573], [-21.502, 3.884, 13.46], [-3.328, 2.804, 14.025], [-16.771, 2.748, 14.033], [-9.95, 0.507, 14.36], [-23.474, 0.345, 14.278], [-6.757, 2.779, 14.11], [-20.216, 2.781, 14.377], [-0.049, 2.767, 14.513], [-13.502, 2.792, 14.436], [-3.681, 5.233, 14.2], [-17.062, 5.117, 14.109], [-10.225, 2.909, 14.124], [-23.56, 2.735, 14.058], [-5.648, 3.563, 15.383], [-18.685, 1.802, 15.472], [-12.142, 4.279, 14.775], [-25.484, 4.073, 14.789], [-1.426, 6.106, 15.944], [-25.651, 9.647, 16.722], [-4.506, 5.135, 15.99], [-9.132, 5.87, 16.137], [-6.882, 9.132, 16.934], [-12.133, 5.202, 16.483], [-17.705, 8.032, 17.086], [-14.969, 9.429, 17.01], [-20.094, 6.585, 16.719], [-23.038, 11.04, 16.168], [-4.107, 7.811, 17.128], [-1.479, 8.876, 16.905], [-6.685, 6.403, 17.165], [-12.338, 7.922, 16.901], [-9.532, 8.646, 17.154], [-14.861, 6.729, 16.781], [-20.605, 9.406, 16.768], [-17.365, 5.225, 16.543], [-23.062, 8.15, 17.135], [-25.76, 6.918, 16.846], [-2.711, 8.52, 19.381], [-0.286, 5.191, 19.143], [-5.356, 6.928, 19.43], [-10.937, 9.303, 19.334], [-8.177, 5.247, 19.236], [-13.585, 7.692, 19.344], [-18.953, 10.044, 19.072], [-16.257, 6.044, 19.137], [-21.542, 8.308, 19.367], [-24.302, 6.674, 19.229], [-2.974, 5.557, 18.273], [-0.014, 7.937, 19.286], [-5.378, 9.685, 19.192], [-10.735, 6.508, 18.766], [-8.003, 7.983, 19.368], [-13.493, 4.968, 19.051], [-18.963, 7.26, 19.36], [-16.286, 8.804, 19.39], [-21.723, 5.561, 18.838], [-24.33, 9.475, 19.28], [-1.437, 6.839, 21.642], [-25.607, 8.491, 21.642], [-4.122, 5.187, 21.642], [-9.494, 7.39, 21.642], [-6.808, 9.042, 21.642], [-12.179, 5.737, 21.642], [-17.55, 7.94, 21.642], [-14.865, 9.593, 21.642], [-20.236, 6.288, 21.642], [-22.922, 10.143, 21.642], [-4.122, 7.94, 21.642], [-1.437, 9.593, 21.642], [-6.808, 6.288, 21.642], [-12.179, 8.491, 21.642], [-9.494, 10.143, 21.642], [-14.865, 6.839, 21.642], [-20.236, 9.042, 21.642], [-17.55, 5.187, 21.642], [-22.922, 7.39, 21.642], [-25.607, 5.737, 21.642], [-2.779, 8.766, 23.967], [-0.094, 4.911, 23.967], [-5.465, 7.114, 23.967], [-10.836, 9.317, 23.967], [-8.151, 5.462, 23.967], [-13.522, 7.665, 23.967], [-18.893, 9.868, 23.967], [-16.208, 6.013, 23.967], [-21.579, 8.216, 23.967], [-24.264, 6.564, 23.967], [-2.779, 6.013, 23.967], [-0.094, 7.665, 23.967], [-5.465, 9.868, 23.967], [-10.836, 6.564, 23.967], [-8.151, 8.216, 23.967], [-13.522, 4.911, 23.967], [-18.893, 7.114, 23.967], [-16.208, 8.766, 23.967], [-21.579, 5.462, 23.967], [-24.264, 9.317, 23.967]]}, "structure_relaxed_by_DFT": {"cell_angstrom": [[0.0, 5.508, 0.0], [-26.856, 0.0, 0.0], [0.0, 0.0, 29.467]], "elements": ["O", "O", "O", "O", "La", "La", "O", "O", "Ga", "Ga", "Ga", "Ga", "O", "O", "La", "La", "O", "O", "O", "O", "O", "O", "O", "O", "La", "La", "O", "O", "Ga", "Ga", "Ga", "Ga", "O", "O", "La", "La", "O", "O", "O", "O", "O", "O", "O", "O", "La", "La", "O", "O", "Ga", "Ga", "Ga", "Ga", "O", "O", "La", "La", "O", "O", "O", "O", "O", "O", "O", "O", "La", "La", "O", "O", "Ga", "Ga", "Ga", "Ga", "O", "O", "La", "La", "O", "O", "O", "O", "O", "O", "O", "O", "La", "La", "O", "O", "Ga", "Ga", "Ga", "Ga", "O", "O", "La", "La", "O", "O", "O", "O", "O", "O", "O", "O", "La", "La", "O", "O", "Ga", "Ga", "Ga", "Ga", "O", "O", "La", "La", "O", "O", "O", "O", "Mg", "Mg", "Mg", "Mg", "Mg", "Mg", "Mg", "Mg", "Mg", "Mg", "Ag", "Ag", "Ag", "Ag", "Ag", "Ag", "Ag", "Ag", "Ag", "Ag", "Mg", "Mg", "Mg", "Mg", "Mg", "Mg", "Mg", "Mg", "Mg", "Mg", "Ag", "Ag", "Ag", "Ag", "Ag", "Ag", "Ag", "Ag", "Ag", "Ag", "Mg", "Mg", "Mg", "Mg", "Mg", "Mg", "Mg", "Mg", "Mg", "Mg", "Ag", "Ag", "Ag", "Ag", "Ag", "Ag", "Ag", "Ag", "Ag", "Ag", "Mg", "Mg", "Mg", "Mg", "Mg", "Mg", "Mg", "Mg", "Mg", "Mg", "Ag", "Ag", "Ag", "Ag", "Ag", "Ag", "Ag", "Ag", "Ag", "Ag"], "positions_angstrom": [[-12.5, 0.548, 5.5], [-25.928, 0.548, 5.5], [-5.732, 4.667, 5.714], [-19.16, 4.667, 5.714], [-1.047, 5.444, 6.384], [-14.475, 5.444, 6.384], [-7.574, 2.326, 6.558], [-21.003, 2.326, 6.558], [-11.152, 5.506, 6.522], [-24.58, 5.506, 6.522], [-4.421, 0.019, 6.577], [-17.849, 0.019, 6.577], [-0.87, 3.146, 6.55], [-14.298, 3.146, 6.55], [-7.69, 0.042, 6.486], [-21.118, 0.042, 6.486], [-3.196, 1.364, 6.61], [-16.624, 1.364, 6.61], [-9.814, 4.277, 6.776], [-23.242, 4.277, 6.776], [-10.318, 1.453, 7.332], [-23.746, 1.453, 7.332], [-3.433, 4.195, 7.437], [-16.861, 4.195, 7.437], [-12.398, 2.671, 7.899], [-25.826, 2.671, 7.899], [-5.589, 0.497, 8.012], [-19.017, 0.497, 8.012], [-2.248, 2.703, 7.809], [-15.676, 2.703, 7.809], [-8.956, 2.759, 7.796], [-22.384, 2.759, 7.796], [-12.283, 5.054, 8.016], [-25.711, 5.054, 8.016], [-5.59, 2.873, 7.903], [-19.018, 2.873, 7.903], [-1.051, 1.226, 8.467], [-14.479, 1.226, 8.467], [-7.623, 4.105, 8.588], [-21.051, 4.105, 8.588], [-8.114, 1.268, 8.983], [-21.542, 1.268, 8.983], [-1.228, 4.042, 9.093], [-14.656, 4.042, 9.093], [-10.095, 0.018, 9.54], [-23.523, 0.018, 9.54], [-3.394, 2.343, 9.405], [-16.822, 2.343, 9.405], [-6.724, 0.02, 9.611], [-20.152, 0.02, 9.611], [-0.018, 5.489, 9.59], [-13.446, 5.489, 9.59], [-10.064, 3.145, 9.445], [-23.492, 3.145, 9.445], [-3.258, 5.47, 9.649], [-16.686, 5.47, 9.649], [-12.252, 1.498, 10.022], [-25.68, 1.498, 10.022], [-5.337, 4.251, 10.165], [-18.765, 4.251, 10.165], [-5.832, 1.487, 10.552], [-19.286, 1.504, 10.572], [-12.448, 4.197, 10.647], [-25.89, 4.19, 10.656], [-7.891, 2.738, 11.059], [-21.292, 2.762, 11.059], [-1.098, 0.356, 11.174], [-14.542, 0.33, 11.165], [-11.194, 2.796, 11.048], [-24.615, 2.777, 11.05], [-4.476, 2.722, 11.05], [-17.885, 2.74, 11.022], [-7.805, 5.142, 11.154], [-21.265, 5.173, 11.134], [-1.025, 2.762, 11.123], [-14.481, 2.749, 11.139], [-9.903, 1.471, 11.657], [-23.327, 1.445, 11.679], [-3.137, 4.038, 11.748], [-16.541, 3.988, 11.664], [-3.487, 1.304, 12.041], [-16.989, 1.273, 11.968], [-10.266, 4.257, 12.045], [-23.686, 4.196, 12.032], [-5.708, -0.028, 12.737], [-19.019, 0.04, 12.721], [-12.275, 2.376, 12.774], [-25.735, 2.315, 12.743], [-2.209, 0.011, 12.729], [-15.658, -0.026, 12.801], [-8.923, 5.553, 12.769], [-22.309, 5.519, 12.757], [-5.422, 2.997, 12.84], [-18.92, 3.124, 12.839], [-12.372, 5.487, 12.782], [-25.692, 5.423, 12.829], [-7.545, 1.345, 13.176], [-20.99, 1.344, 13.326], [-1.035, 4.028, 13.356], [-14.461, 4.062, 13.335], [-1.22, 1.293, 13.817], [-14.729, 1.449, 13.585], [-8.04, 3.938, 13.49], [-21.448, 3.951, 13.434], [-3.298, 2.858, 14.004], [-16.755, 2.761, 13.971], [-10.043, 0.494, 14.263], [-23.5, 0.369, 14.22], [-6.747, 2.784, 14.326], [-20.181, 2.808, 14.316], [0.007, 2.74, 14.421], [-13.467, 2.78, 14.394], [-3.304, 5.319, 14.392], [-17.062, 5.117, 14.074], [-10.138, 2.883, 14.042], [-23.475, 2.742, 14.008], [-5.843, 4.525, 15.037], [-18.771, 1.777, 15.314], [-12.111, 4.198, 14.739], [-25.412, 4.027, 14.752], [-1.514, 5.672, 15.499], [-25.735, 9.499, 16.678], [-4.462, 5.473, 16.045], [-9.538, 5.962, 16.17], [-7.007, 9.818, 16.6], [-12.295, 4.99, 16.5], [-17.854, 8.079, 16.95], [-15.065, 9.445, 16.96], [-20.212, 6.567, 16.585], [-23.242, 11.019, 16.146], [-4.375, 8.146, 16.981], [-1.504, 8.494, 16.802], [-7.022, 7.132, 16.722], [-12.247, 7.695, 16.778], [-9.54, 8.72, 17.094], [-14.852, 6.752, 16.632], [-20.742, 9.397, 16.686], [-17.391, 5.257, 16.423], [-23.146, 8.097, 17.086], [-26.006, 6.787, 16.784], [-2.902, 9.024, 19.172], [-0.27, 5.133, 19.054], [-5.452, 6.95, 19.157], [-11.03, 9.418, 19.193], [-8.263, 5.458, 19.033], [-13.677, 7.826, 19.195], [-19.058, 10.124, 18.919], [-16.355, 6.157, 18.976], [-21.627, 8.368, 19.258], [-24.422, 6.697, 19.106], [-2.687, 6.238, 18.225], [-0.211, 7.891, 19.252], [-5.567, 9.76, 19.017], [-10.879, 6.639, 18.941], [-8.06, 8.165, 19.297], [-13.646, 5.102, 19.027], [-19.059, 7.332, 19.239], [-16.418, 8.917, 19.285], [-21.81, 5.617, 18.776], [-24.4, 9.49, 19.163], [-1.535, 6.931, 21.499], [-25.706, 8.583, 21.499], [-4.221, 5.279, 21.499], [-9.592, 7.482, 21.499], [-6.906, 9.134, 21.499], [-12.278, 5.83, 21.499], [-17.649, 8.033, 21.499], [-14.963, 9.685, 21.499], [-20.334, 6.38, 21.499], [-23.02, 10.236, 21.499], [-4.221, 8.033, 21.499], [-1.535, 9.685, 21.499], [-6.906, 6.38, 21.499], [-12.278, 8.583, 21.499], [-9.592, 10.236, 21.499], [-14.963, 6.931, 21.499], [-20.334, 9.134, 21.499], [-17.649, 5.279, 21.499], [-23.02, 7.482, 21.499], [-25.706, 5.83, 21.499], [-2.878, 8.859, 23.824], [-0.192, 5.003, 23.824], [-5.563, 7.206, 23.824], [-10.935, 9.41, 23.824], [-8.249, 5.554, 23.824], [-13.62, 7.757, 23.824], [-18.992, 9.96, 23.824], [-16.306, 6.105, 23.824], [-21.677, 8.308, 23.824], [-24.363, 6.656, 23.824], [-2.878, 6.105, 23.824], [-0.192, 7.757, 23.824], [-5.563, 9.96, 23.824], [-10.935, 6.656, 23.824], [-8.249, 8.308, 23.824], [-13.62, 5.003, 23.824], [-18.992, 7.206, 23.824], [-16.306, 8.859, 23.824], [-21.677, 5.554, 23.824], [-24.363, 9.409, 23.824]]}, "notes_on_the_results": {"warnings": ["The first layer's atoms have moved sideways against one another by 0.8 Å in rms, so that layer has turned or rearranged under the rest of the film, and the results are for that structure. In PET-MAD this placing takes 1.06 J/m² to part, against a median of 1.03 for all 16.", "The ceramic's top, from which the height is taken, is at its highest O, and 0.21 Å above the bare face's. Of the atoms in its outer 1 Å, 4 of 7 O have risen by 0.11 to 0.37 Å, 4 of 4 Ga have risen by 0.24 to 0.29 Å, 2 of 7 O have sunk by 0.35 to 0.36 Å and 4 of 4 La have sunk by 0.17 to 0.26 Å. The rest have kept their heights within 0.1 Å.", "By PET-MAD's energies of known phases, these two would react, by 0.37 eV an atom. This is their contact before any new phase has grown."]}, "run_times": ["search of a film's placings with PET-MAD (200 atoms): 417 s on 16 vCPUs (AMD EPYC).", "r²SCAN+rVV10 relaxation of a slab, 6 runs (80 to 200 atoms): 63 to 4,605 s each on 16 vCPUs (AMD EPYC, Intel Xeon).", "r²SCAN+rVV10 levels of a slab (200 atoms): 183 s on 16 vCPUs (Intel Xeon)."]}